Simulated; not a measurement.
{"formula": "MgHf2", "space_group": "I4/mmm", "property": "electric field gradients and quadrupole couplings", "method": {"name": "r²SCAN", "program": "dft", "known_error": "In our tests on 74 crystals, 83 quadrupole couplings of various elements lay typically 10% from the measured ones, and within 25% four times in five, though small ones can be far off."}, "notes": ["The gradients are for atoms at rest. Vzz is the tensor's principal value of largest size. A coupling is the size of eQVzz/h, for the isotope's tabulated quadrupole moment Q (Stone, IAEA, INDC(NDS)-0833, 2021).", "Spin–orbit coupling is left out, which can move the gradients at and beside Hf. In our tests it moved some heavy elements' by next to nothing, and Bi's in Bi₂Se₃ by over half."], "caution": "Some of these results are doubtful; see the notes after them.", "values": {"sites": {"Mg": {"Vzz_1e21_V_per_m2": -1.75, "asymmetry": 0.0, "Vzz_axis": "along c", "isotope": "25Mg", "quadrupole_coupling_size_MHz": 8.42, "highest_NQR_line_MHz": 2.53}, "Hf": {"Vzz_1e21_V_per_m2": -2.4, "asymmetry": 0.0, "isotope": "177Hf", "quadrupole_coupling_size_MHz": 195, "highest_NQR_line_MHz": 41.9}}}, "structure": {"cell": {"a": 3.059, "c": 14.535}, "sites": [["Mg", "2a", 0, 0, 0], ["Hf", "4e", 0, 0, 0.3231]], "relaxed_in": "r²SCAN", "starting_structure": "a calculated one, made by putting other elements into a structure from the Materials Project or the Crystallography Open Database and relaxing it with the learned potential PET-OMat"}, "ground_state": {"method": "r²SCAN", "program": "dft", "energy_above_hull_meV_per_atom": 18, "magnetic_order": "none"}, "notes_on_the_results": {"notes": ["At Hf, a coarser mesh of k-points may change the gradient by up to a quarter, or by 0.04 × 10²¹ V/m² where it is small.", "The remaining notes are on the crystal's structure and ground state.", "Learned potentials relaxed some other structures of this formula and put them higher, and DFT didn't calculate them, so one may still be lower."]}, "run_times": {"this_property": ["r²SCAN single point with electric field gradients (3 atoms, 15,552 k-points): 18 s on 16 vCPUs (AMD EPYC).", "r²SCAN single point with electric field gradients (3 atoms, 6,561 k-points): 28 s on 4 vCPUs (AMD EPYC).", "Together these used 6.7 vCPU-minutes."]}}